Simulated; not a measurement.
{"material": "amorphous SiO₂/largely crystalline HfO₂ with an oxide layer of 50% Ba and 50% In, at 3.6×10¹⁴ cations/cm²", "family": "thinner and thicker dipole layers between amorphous silica and largely crystalline hafnia", "design": {"dopant": "Ba", "codopant": "In", "share": 50, "cations": 4}, "added_cations_1e14_per_cm2": {"Ba": 1.81, "In": 1.81}, "method": "Learned potentials made this structure. NEP89 quenched the two films, and PET-MAD relaxed them, and then, with every mass set to 25 u, melted the middle of the stack at 5000 K, held it at 3200 K for 4.5 ps, cooled it to 1400 K in 9 ps and then to 100 K, and relaxed it. r²SCAN at 500 eV (PAW, Γ point, dipole correction) then relaxed it for up to 12 steps, towards 0.12 eV/Å. Atoms tagged 0 stayed where the potentials put them, and those tagged 2 moved as one body. The undoped stacks' and crystalline oxides' values were calculated beforehand in the DFT code, with the same PAW files. A threshold shift is the vacuum step of a blank, which is the same stack with a layer of HfO₂, less this stack's. The blank's layer has as many cations as this one. What HSE06 adds to the blank is taken from a blank with eight. No cell was tested for whether bonds still join the silica to the hafnia.", "check_against_measurements": "At this dose the method failed its check. With La, Al and Y, mean shifts from the blank were 0.165 V off, where predicting no shift gives 0.166, though the three came out in the measured order. From the stack with no layer, which wasn't the check's zero, they were 0.05 V off. The measured values were interpolated or scaled from other doses, and the other elements and quantities are unchecked at this one. No measured shift was compared for Ba. No measured shift was compared for In.", "limits": "There is no silicon channel, gate metal or fixed charge, and the layer was put at the interface by hand. The potentials have no explicit long-range electrostatics. PET-MAD's energies favour large dipoles more than r²SCAN's do, so it probably exaggerates differences between layers. The slab's free faces can set its gap. The melt's height is fixed by an assumed volume for each oxide, which the added thickness mostly repeats.", "note": "This is one small glass. Its step scatters from glass to glass by 0.6 to 1.2 V, depending on the layer, so only the mean of many is a prediction. A state's shares are as the DFT code divides it among the atoms, and another division would give other shares.", "zero_of_the_shifts": "The blank only adds HfO₂ to HfO₂, which should shift nothing, yet its vacuum step lies 0.21 ± 0.05 V from that of the stack with no layer, for an unknown cause. So the zero of these shifts is unsure by about that much, and those from the blank were mostly more negative than the measured ones.", "threshold_shift_of_all_cells_V": {"mean": -0.468, "standard_error": 0.082, "cells": 128, "mean_from_the_stack_with_no_layer": -0.255}, "r2SCAN": {"vacuum_step_hafnia_less_silica_eV": -1.286, "slab_gap_eV": 3.717, "highest_filled_state_shares": {"O": 0.93, "Si": 0.01, "Hf": 0.04, "Ba": 0.02, "In": 0.0}, "lowest_empty_state_shares": {"O": 0.47, "Si": 0.01, "Hf": 0.43, "Ba": 0.0, "In": 0.08}, "threshold_shift_V": 0.773, "largest_force_left_eV_per_angstrom": 0.059, "dopants": {"Ba": {"effective_coordination_number": 4.82, "oxygen_bond_angstrom": 2.637, "share_of_its_oxygens_on_Si": 0.5, "share_of_its_oxygens_on_Hf": 0.5}, "In": {"effective_coordination_number": 4.65, "oxygen_bond_angstrom": 2.11, "share_of_its_oxygens_on_Si": 0.67, "share_of_its_oxygens_on_Hf": 0.33}}, "Si_O_Si_bridges": 44, "oxygens_on_one_Si": 8, "O_O_bonds": 0}, "structure_from_the_learned_potentials": {"cell_angstrom": [10.5, 10.5, 28.0], "elements": "O O O Si O O Si O O Si Si Si O O Si Si O Si O Si O Si Si Si O O Si O Si O O O Si Si O O Si O O Si O O Si O O O O O O O O O O Si O Si Si O O Si O O O O O O O O Si O O O O Hf Hf O O O O O O O O Hf Hf O O Hf O O O Hf O O O O Hf Hf O O O O Hf O Hf O O O Hf O Hf Hf O O O O O Hf Hf Hf O O O Hf Hf O O Hf O Hf O O O Hf O Hf O O O O Hf O Hf O O O Ba O O O In In Ba", "tags": "011011110011110001000010000011011101011110111101000011001110011110001010212112212221211212111111112222111222212212111221122122111222221121122211111111111", "positions_angstrom": [[9.99, 1.163, 5.447], [5.846, 5.074, 12.299], [8.3, 5.041, 13.544], [6.334, 0.602, 7.237], [10.187, 8.28, 9.427], [6.16, 4.991, 15.001], [6.804, 1.446, 12.673], [0.453, 9.611, 11.448], [8.33, 4.993, 7.939], [7.31, 4.896, 9.203], [0.08, 1.623, 9.289], [4.284, 8.407, 9.949], [8.24, 9.459, 10.742], [0.25, 2.831, 10.347], [10.016, 8.405, 7.827], [2.273, 7.023, 7.057], [2.165, 5.665, 6.159], [5.911, 6.472, 11.484], [5.89, 4.426, 8.523], [10.462, 2.546, 6.236], [2.137, 4.033, 8.228], [7.879, 7.685, 6.014], [1.794, 5.065, 12.21], [8.198, 4.75, 6.323], [9.816, 9.944, 7.327], [5.176, 10.099, 6.685], [4.969, 8.501, 6.907], [7.59, 0.715, 6.218], [6.792, 4.554, 13.554], [6.884, 6.176, 10.168], [8.616, 7.689, 7.451], [2.474, 4.115, 13.229], [10.011, 4.268, 10.473], [9.654, 8.662, 10.933], [2.608, 6.528, 8.582], [6.998, 1.346, 11.022], [9.007, 10.452, 6.002], [1.541, 6.59, 12.776], [2.477, 5.022, 10.733], [7.767, 0.332, 10.017], [2.794, 0.267, 11.751], [3.49, 7.952, 6.462], [5.215, 8.06, 13.963], [9.4, 7.555, 12.028], [9.157, 1.003, 9.597], [5.186, 0.968, 12.785], [8.546, 9.016, 5.25], [8.401, 4.147, 10.246], [6.987, 0.029, 8.602], [0.841, 7.789, 7.106], [8.214, 6.169, 5.48], [1.482, 3.083, 5.875], [4.986, 9.643, 10.783], [4.32, 10.272, 12.135], [6.249, 7.796, 6.169], [5.566, 3.624, 7.124], [1.869, 5.244, 9.269], [6.188, 7.534, 12.729], [1.324, 0.601, 9.494], [2.477, 4.132, 6.643], [10.492, 2.224, 7.819], [7.919, 0.65, 13.43], [2.701, 8.873, 9.941], [4.54, 7.05, 10.799], [6.062, 8.777, 15.145], [5.664, 2.043, 7.437], [4.088, 3.887, 6.496], [4.992, 8.235, 8.496], [1.814, 10.057, 10.636], [6.736, 4.058, 6.076], [0.238, 5.317, 9.44], [9.41, 3.754, 5.893], [3.534, 0.296, 20.736], [9.079, 0.257, 18.564], [2.122, 5.553, 21.221], [2.365, 5.497, 19.079], [2.38, 9.071, 19.078], [8.743, 2.054, 22.701], [8.744, 9.05, 22.702], [4.823, 8.804, 18.248], [1.007, 0.304, 20.936], [6.258, 3.805, 20.936], [0.685, 9.054, 22.748], [6.384, 2.012, 17.6], [10.038, 0.303, 22.328], [10.057, 5.805, 18.412], [10.037, 8.763, 18.302], [2.123, 9.053, 21.222], [10.121, 2.011, 18.833], [8.744, 5.555, 22.703], [1.382, 1.992, 15.289], [9.062, 3.785, 18.604], [7.666, 2.03, 19.138], [2.438, 2.101, 18.998], [7.582, 5.466, 19.076], [7.696, 0.359, 17.089], [3.524, 7.265, 18.635], [6.41, 9.227, 17.028], [8.786, 7.298, 20.744], [3.493, 9.051, 22.694], [8.786, 0.299, 20.745], [0.684, 2.054, 22.749], [1.128, 2.06, 17.187], [5.192, 0.459, 17.016], [1.2, 9.245, 17.154], [6.259, 0.306, 20.936], [3.533, 3.8, 20.738], [1.005, 3.803, 20.933], [4.786, 7.303, 22.323], [0.538, 6.069, 15.297], [7.374, 9.054, 21.229], [2.121, 2.054, 21.221], [4.212, 6.983, 14.645], [5.932, 2.054, 22.75], [4.945, 2.023, 19.021], [4.81, 5.759, 18.162], [10.416, 0.348, 16.978], [4.786, 0.302, 22.322], [10.038, 3.803, 22.327], [1.073, 5.393, 17.127], [2.477, 3.884, 17.022], [1.008, 7.302, 20.935], [6.259, 7.305, 20.938], [3.748, 3.779, 18.586], [4.786, 3.803, 22.322], [5.933, 5.553, 22.75], [4.156, 9.136, 13.277], [6.403, 5.271, 16.946], [5.138, 3.536, 17.032], [7.373, 2.054, 21.228], [3.491, 2.051, 22.692], [3.493, 5.554, 22.693], [0.686, 5.552, 22.748], [10.038, 7.302, 22.327], [10.408, 3.742, 17.059], [8.638, 7.27, 18.65], [3.535, 7.299, 20.737], [2.488, 0.307, 17.143], [7.578, 9.09, 19.048], [8.783, 3.802, 20.745], [7.373, 5.554, 21.23], [5.933, 9.056, 22.749], [3.809, 0.286, 18.6], [2.197, 7.277, 17.089], [0.114, 4.703, 11.956], [1.126, 8.95, 15.198], [10.34, 0.51, 13.976], [6.63, 2.935, 13.361], [7.669, 3.681, 17.13], [7.297, 7.221, 17.096], [2.224, 7.315, 14.619], [9.923, 6.191, 13.447], [3.764, 2.758, 14.647]]}, "structure_after_r2SCAN": {"cell_angstrom": [10.5, 10.5, 28.0], "elements": "O O O Si O O Si O O Si Si Si O O Si Si O Si O Si O Si Si Si O O Si O Si O O O Si Si O O Si O O Si O O Si O O O O O O O O O O Si O Si Si O O Si O O O O O O O O Si O O O O Hf Hf O O O O O O O O Hf Hf O O Hf O O O Hf O O O O Hf Hf O O O O Hf O Hf O O O Hf O Hf Hf O O O O O Hf Hf Hf O O O Hf Hf O O Hf O Hf O O O Hf O Hf O O O O Hf O Hf O O O Ba O O O In In Ba", "tags": "011011110011110001000010000011011101011110111101000011001110011110001010212112212221211212111111112222111222212212111221122122111222221121122211111111111", "positions_angstrom": [[9.99, 1.163, 5.447], [5.693, 4.947, 12.093], [8.167, 4.962, 13.228], [6.334, 0.602, 7.237], [10.17, 8.226, 9.415], [6.064, 4.862, 14.781], [6.694, 1.349, 12.604], [0.391, 9.576, 11.389], [8.33, 4.993, 7.939], [7.31, 4.896, 9.203], [0.074, 1.615, 9.284], [4.222, 8.36, 9.908], [8.207, 9.441, 10.693], [0.264, 2.829, 10.325], [10.016, 8.405, 7.827], [2.273, 7.023, 7.057], [2.165, 5.665, 6.159], [5.823, 6.383, 11.357], [5.89, 4.426, 8.523], [10.462, 2.546, 6.236], [2.137, 4.033, 8.228], [7.879, 7.685, 6.014], [1.733, 5.226, 12.137], [8.198, 4.75, 6.323], [9.816, 9.944, 7.327], [5.176, 10.099, 6.685], [4.969, 8.501, 6.907], [7.59, 0.715, 6.218], [6.676, 4.454, 13.334], [6.881, 6.19, 10.112], [8.616, 7.689, 7.451], [2.472, 4.65, 13.408], [10.009, 4.252, 10.457], [9.6, 8.626, 10.891], [2.608, 6.528, 8.582], [6.936, 1.308, 10.973], [9.007, 10.452, 6.002], [1.399, 6.777, 12.485], [2.478, 4.934, 10.724], [7.758, 0.322, 9.998], [2.734, 0.187, 11.736], [3.49, 7.952, 6.462], [5.199, 7.919, 13.833], [9.269, 7.566, 12.006], [9.15, 1.014, 9.622], [5.084, 0.883, 12.719], [8.546, 9.016, 5.25], [8.4, 4.139, 10.235], [6.987, 0.029, 8.602], [0.841, 7.789, 7.106], [8.214, 6.169, 5.48], [1.482, 3.083, 5.875], [4.933, 9.575, 10.748], [4.248, 10.161, 12.098], [6.249, 7.796, 6.169], [5.566, 3.624, 7.124], [1.873, 5.236, 9.265], [6.139, 7.401, 12.588], [1.308, 0.582, 9.474], [2.477, 4.132, 6.643], [10.492, 2.224, 7.819], [7.743, 0.528, 13.408], [2.645, 8.842, 9.883], [4.446, 6.967, 10.7], [6.201, 8.59, 14.885], [5.664, 2.043, 7.437], [4.088, 3.887, 6.496], [4.992, 8.235, 8.496], [1.763, 10.01, 10.602], [6.736, 4.058, 6.076], [0.244, 5.321, 9.446], [9.41, 3.754, 5.893], [3.437, -0.138, 20.376], [9.006, -0.139, 18.233], [2.025, 5.119, 20.861], [2.255, 5.074, 18.726], [2.281, 8.64, 18.73], [8.646, 1.62, 22.34], [8.648, 8.616, 22.342], [4.739, 8.386, 17.967], [0.91, -0.131, 20.576], [6.161, 3.37, 20.576], [0.588, 8.62, 22.388], [6.294, 1.61, 17.23], [9.942, -0.132, 21.968], [9.962, 5.366, 18.107], [9.943, 8.351, 17.968], [2.026, 8.619, 20.861], [10.046, 1.6, 18.497], [8.647, 5.12, 22.343], [1.324, 1.626, 14.932], [8.973, 3.354, 18.248], [7.576, 1.615, 18.779], [2.351, 1.678, 18.64], [7.485, 5.04, 18.715], [7.639, -0.038, 16.772], [3.451, 6.851, 18.3], [6.363, 8.841, 16.8], [8.689, 6.863, 20.383], [3.396, 8.616, 22.334], [8.69, -0.136, 20.385], [0.587, 1.62, 22.389], [1.068, 1.65, 16.836], [5.12, 0.028, 16.728], [1.118, 8.827, 16.844], [6.162, -0.129, 20.575], [3.436, 3.366, 20.378], [0.908, 3.369, 20.573], [4.689, 6.869, 21.962], [0.363, 5.766, 15.084], [7.277, 8.62, 20.868], [2.024, 1.62, 20.86], [4.232, 6.891, 14.607], [5.835, 1.619, 22.389], [4.861, 1.629, 18.664], [4.724, 5.32, 17.916], [10.349, -0.055, 16.648], [4.689, -0.132, 21.961], [9.942, 3.368, 21.967], [0.973, 4.984, 16.824], [2.397, 3.483, 16.67], [0.911, 6.868, 20.575], [6.162, 6.87, 20.577], [3.665, 3.368, 18.232], [4.689, 3.368, 21.962], [5.836, 5.118, 22.39], [4.123, 9.004, 13.206], [6.334, 4.892, 16.72], [5.052, 3.145, 16.669], [7.276, 1.62, 20.867], [3.394, 1.617, 22.331], [3.396, 5.12, 22.332], [0.589, 5.118, 22.387], [9.941, 6.868, 21.967], [10.332, 3.322, 16.726], [8.582, 6.855, 18.309], [3.438, 6.864, 20.376], [2.415, -0.116, 16.79], [7.502, 8.672, 18.718], [8.686, 3.367, 20.385], [7.276, 5.12, 20.869], [5.836, 8.621, 22.389], [3.721, -0.125, 18.251], [2.138, 6.847, 16.757], [0.116, 4.676, 11.943], [1.002, 8.512, 14.931], [10.127, 0.061, 13.89], [6.51, 2.845, 13.212], [7.59, 3.272, 16.773], [7.228, 6.826, 16.792], [2.222, 6.896, 14.411], [9.766, 6.158, 13.351], [3.589, 2.657, 14.302]]}, "run_times": ["melt and quench of 2 cells with the learned potential PET-MAD, 64 runs (153 atoms): 2,117 to 4,718 s each on 4 vCPUs (AMD EPYC, Intel Xeon).", "r²SCAN relaxation, 128 runs (153 atoms): 93 to 873 s each on 16 vCPUs (AMD EPYC, Intel Xeon).", "HSE06 single point, 4 runs (153 atoms): 339 to 853 s each on 16 vCPUs (AMD EPYC, Intel Xeon)."]}